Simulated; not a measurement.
{"material": "amorphous C₅₅H₃₉Si₆ at 1.590 g/cm³", "family": "covalent amorphous films", "design": {"base": "C", "second": "H", "second_percent": 39, "third": "Si", "third_percent": 6, "fourth": null, "fourth_percent": 0, "packing": 65}, "nominal_atomic_percent": {"C": 55.0, "H": 39.0, "Si": 6.0}, "method": "One cell of this glass, which learned potentials quenched from the melt and DFT then relaxed. One cell's values scatter about the glass's. Springs hindered gas molecules from forming while it was hot, and where there is Si they also hinder any O from bonding to C or H. The density is an input. So fast a quench leaves far more dangling bonds than a real film has, and the composition may really crystallise or unmix. VASP then calculated the cells in r²SCAN+rVV10 at one k-point, without spin. A cell counts as relaxed if no force is over 0.15 eV/Å. A learned potential proposes how the ions follow a strain or a field, and directions in which it slides are pinned. That can leave one cell's modulus a fifth too high. The moduli are Voigt's averages, an upper bound. Neighbours are counted within 0.4 Å of the sum of their covalent radii but not across four-membered rings, and their means are over the atoms other than hydrogen. The mean bond length averages each kind of bond's median, and leaves out bonds to hydrogen. The formation energy is from the elements' crystals and molecules, whose runs had their own cutoff and k-meshes, with no correction. The electrons' responses are plain r²SCAN's. The spectrum is of independent electrons on a finer mesh, with the empty bands raised by HSE06's shift. The index is at 633 nm, from ε∞ in a finite field, with that spectrum's dispersion. A defect's absorption can pull a cell's index below √ε∞.", "check_against_measurements": {"summary": "Against measurements on deposited films, at their measured densities, this method's mean error, and its root-mean-square error in a change, were: Young's modulus 15% high and 31% (9 cases, and 4 with no value); index 31% high and 76% (10 cases, and 7 with no value); dielectric constant κ 4% low and 23% (13 cases, and 1 with no value). Over amorphous materials of all sorts, they were 1% high and 2% for 50 bond lengths, and 1% high and 13% for 53 coordination numbers. The index did no better than predicting no change. No formation energy or thermal conductivity was compared.", "properties": {"Young's modulus": {"bar": "missed, with an error in a change of 31%, against a bar of 22% and 143% for predicting no change", "least_change_taken_as_resolved": "37%"}, "dielectric constant κ": {"bar": "missed, with an error in a change of 23%, against a bar of 15% and 40% for predicting no change", "least_change_taken_as_resolved": "27%"}, "mean bond length": {"bar": "missed, with an error in a change of 2.7% among films, against a bar of 2% and 22% for predicting no change", "least_change_taken_as_resolved": "4%"}, "mean coordination number": {"bar": "missed, with an error in a change of 13% (15% among films), against a bar of 10% and 69% for predicting no change", "least_change_taken_as_resolved": "17%"}}, "failed": {"refractive index": "an error in a change of 76%, against a bar of 3.5% and 18% for predicting no change"}}, "atoms_in_the_cell": {"C": 76, "H": 54, "Si": 8}, "density_g_per_cm3": 1.59, "youngs_modulus_gpa": 56.582, "mean_coordination": 3.333, "mean_bond_length_angstrom": 1.554, "formation_energy_ev_per_atom": 0.136, "pressure_gpa": 2.471, "bulk_modulus_gpa": 57.201, "shear_modulus_gpa": 21.19, "hse06_gap_between_levels_at_gamma_ev": 0.306, "failures": ["It gave no response to a field. Its gap in r²SCAN is under 0.25 eV, which is too narrow for a finite field."], "structure_from_the_learned_potential": {"cubic_cell_side_angstrom": 10.757, "positions_angstrom": {"C": [[8.689, 1.177, 5.216], [9.437, 6.802, 6.348], [0.247, 0.573, 10.299], [2.233, 7.048, 3.826], [5.281, 6.279, 4.805], [1.211, 10.308, 1.354], [9.809, 6.191, 5.004], [3.64, 0.616, 8.622], [5.737, 0.859, 0.948], [2.425, 7.577, 6.21], [5.411, 9.637, 8.266], [9.597, 4.533, 9.385], [6.024, 5.064, 2.841], [5.884, 6.678, 0.868], [0.564, 10.05, 0.116], [6.98, 7.508, 1.417], [1.723, 9.5, 2.364], [1.936, 10.129, 3.651], [2.602, 8.782, 6.978], [3.346, 7.049, 0.921], [3.413, 4.039, 0.503], [8.712, 0.41, 4.069], [1.524, 3.049, 2.85], [5.606, 0.102, 7.355], [4.951, 2.634, 7.668], [10.124, 9.012, 9.057], [1.467, 5.863, 9.678], [8.336, 4.175, 3.08], [9.668, 3.982, 1.054], [3.07, 8.819, 8.248], [3.578, 5.07, 3.493], [7.115, 4.587, 3.579], [7.638, 8.527, 0.832], [6.894, 4.477, 5.052], [2.48, 2.604, 7.673], [4.54, 2.311, 2.652], [2.41, 5.63, 4.259], [2.14, 1.313, 5.152], [10.256, 0.662, 9.146], [0.725, 1.59, 0.385], [1.207, 0.987, 1.541], [2.439, 9.91, 6.056], [9.962, 5.282, 8.241], [8.956, 9.054, 2.838], [6.083, 5.192, 1.365], [9.243, 9.895, 3.923], [3.741, 4.738, 7.045], [1.526, 1.593, 2.757], [3.934, 9.846, 8.839], [1.863, 0.783, 3.863], [0.043, 8.907, 10.266], [8.966, 4.715, 1.938], [9.881, 10.267, 8.445], [5.641, 2.25, 1.562], [4.99, 1.203, 8.21], [9.005, 5.813, 7.395], [5.698, 7.051, 7.673], [10.31, 4.583, 10.648], [7.387, 4.429, 8.526], [8.343, 3.966, 9.396], [2.197, 9.386, 4.789], [0.634, 5.371, 0.033], [2.424, 0.532, 6.265], [5.927, 8.376, 7.619], [9.097, 0.863, 6.53], [4.875, 5.499, 3.669], [7.661, 5.461, 7.612], [6.314, 5.77, 5.578], [6.58, 6.138, 6.892], [2.507, 1.089, 7.682], [3.616, 3.287, 7.448], [2.213, 7.96, 4.883], [8.407, 9.422, 1.641], [4.594, 7.309, 1.364], [9.351, 10.411, 7.116], [1.157, 3.239, 7.883]], "H": [[6.767, 8.641, 6.974], [2.106, 2.383, 5.289], [8.204, 0.825, 3.202], [9.143, 1.734, 7.172], [5.067, 10.728, 6.413], [3.06, 7.887, 8.796], [4.8, 0.564, 0.473], [10.34, 5.246, 5.128], [9.111, 7.996, 3.008], [6.152, 3.692, 5.253], [5.913, 6.694, 10.529], [2.877, 3.269, 10.687], [8.071, 3.268, 10.181], [7.802, 4.197, 5.573], [8.628, 7.518, 6.191], [3.339, 1.021, 9.592], [3.971, 9.663, 9.914], [4.681, 7.103, 5.166], [0.434, 2.923, 7.117], [0.685, 2.642, 0.186], [0.127, 7.942, 10.748], [5.6, 2.728, 6.792], [0.97, 5.553, 1.056], [8.27, 2.169, 5.109], [7.112, 4.968, 1.076], [4.559, 4.746, 6.324], [6.658, 0.272, 7.127], [5.609, 1.213, 9.112], [6.078, 9.809, 9.125], [6.533, 0.794, 0.202], [0.781, 3.507, 2.195], [8.895, 3.432, 3.638], [1.352, 6.943, 9.519], [9.174, 9.501, 6.561], [8.464, 10.458, 1.327], [0.756, 2.83, 8.812], [10.454, 6.859, 4.436], [7.122, 7.375, 2.488], [9.809, 9.474, 4.74], [8.927, 5.991, 4.408], [8.819, 5.773, 1.73], [10.301, 7.349, 6.73], [9.74, 8.115, 8.591], [4.037, 1.344, 2.695], [6.608, 2.49, 2.018], [5.953, 0.113, 1.717], [9.977, 1.634, 8.779], [4.759, 7.998, 2.194], [4.972, 2.463, 3.644], [1.58, 0.741, 8.148], [1.519, 5.089, 3.955], [1.31, 3.354, 3.868], [9.641, 2.901, 1.144], [7.457, 8.777, 10.548]], "Si": [[5.707, 3.872, 8.93], [5.257, 3.708, 0.427], [4.535, 5.778, 8.465], [3.244, 3.665, 2.354], [0.999, 5.107, 7.987], [2.24, 7.772, 2.221], [2.4, 5.753, 6.251], [3.16, 5.702, 10.393]]}}, "structure_relaxed_by_dft": {"cubic_cell_side_angstrom": 10.757, "positions_angstrom": {"C": [[8.847, 1.121, 5.093], [9.425, 6.789, 6.36], [0.172, 0.548, 10.305], [2.208, 7.028, 3.857], [5.305, 6.271, 4.765], [1.097, 10.281, 1.394], [9.823, 6.206, 5.011], [3.647, 0.632, 8.663], [5.963, 0.932, 0.991], [2.412, 7.575, 6.241], [5.43, 9.663, 8.306], [9.585, 4.485, 9.373], [6.004, 5.118, 2.894], [5.842, 6.735, 0.884], [0.475, 10.02, 0.13], [6.935, 7.599, 1.413], [1.623, 9.483, 2.402], [1.859, 10.119, 3.679], [2.64, 8.79, 6.995], [3.296, 7.066, 0.948], [3.4, 4.069, 0.514], [8.898, 0.314, 3.962], [1.431, 3.042, 2.854], [5.623, 0.141, 7.406], [4.949, 2.668, 7.727], [10.108, 8.986, 9.013], [1.441, 5.867, 9.656], [8.354, 4.292, 3.116], [9.632, 4.001, 1.048], [3.093, 8.834, 8.27], [3.527, 4.976, 3.548], [7.122, 4.621, 3.615], [7.725, 8.474, 0.759], [6.883, 4.449, 5.076], [2.479, 2.605, 7.68], [4.38, 2.188, 2.533], [2.369, 5.604, 4.308], [2.098, 1.309, 5.177], [10.229, 0.647, 9.117], [0.626, 1.568, 0.402], [1.081, 0.961, 1.582], [2.473, 9.909, 6.067], [9.946, 5.219, 8.22], [9.076, 8.949, 2.748], [6.074, 5.271, 1.397], [9.373, 9.771, 3.85], [3.724, 4.768, 7.09], [1.405, 1.58, 2.79], [3.953, 9.865, 8.879], [1.781, 0.775, 3.892], [10.749, 8.876, 10.236], [8.971, 4.778, 1.914], [9.877, 10.255, 8.399], [5.625, 2.286, 1.613], [5.001, 1.233, 8.269], [8.987, 5.779, 7.39], [5.697, 7.079, 7.675], [10.31, 4.554, 10.633], [7.357, 4.443, 8.56], [8.314, 3.963, 9.426], [2.182, 9.377, 4.81], [0.597, 5.392, 0.017], [2.44, 0.536, 6.283], [5.94, 8.407, 7.643], [9.151, 0.847, 6.438], [4.812, 5.388, 3.719], [7.644, 5.459, 7.634], [6.31, 5.753, 5.601], [6.577, 6.155, 6.893], [2.524, 1.089, 7.699], [3.607, 3.304, 7.477], [2.186, 7.952, 4.911], [8.569, 9.343, 1.534], [4.543, 7.336, 1.39], [9.4, 10.397, 7.055], [1.145, 3.222, 7.877]], "H": [[6.791, 8.674, 7.006], [2.055, 2.385, 5.308], [8.447, 0.745, 3.068], [9.137, 1.734, 7.07], [5.083, 0.018, 6.458], [3.073, 7.897, 8.821], [5.125, 0.541, 0.404], [10.311, 5.234, 5.13], [9.179, 7.877, 2.912], [6.118, 3.672, 5.237], [5.859, 6.731, 10.543], [2.913, 3.287, 10.661], [8.032, 3.283, 10.227], [7.785, 4.153, 5.61], [8.615, 7.513, 6.211], [3.321, 1.032, 9.633], [3.986, 9.677, 9.958], [4.822, 7.223, 4.975], [0.424, 2.887, 7.108], [0.632, 2.621, 0.181], [0.061, 7.903, 10.715], [5.605, 2.756, 6.85], [0.893, 5.64, 1.043], [8.475, 2.126, 4.919], [7.112, 5.075, 1.116], [4.549, 4.78, 6.371], [6.678, 0.317, 7.182], [5.615, 1.239, 9.179], [6.101, 9.816, 9.17], [6.841, 0.978, 0.335], [0.683, 3.502, 2.207], [8.989, 3.671, 3.746], [1.344, 6.954, 9.495], [9.273, 9.48, 6.492], [8.683, 10.372, 1.201], [0.744, 2.819, 8.812], [10.514, 6.868, 4.485], [6.997, 7.59, 2.502], [9.899, 9.316, 4.682], [8.949, 6.056, 4.382], [8.904, 5.847, 1.701], [10.283, 7.338, 6.76], [9.737, 8.089, 8.533], [3.823, 1.288, 2.239], [6.489, 2.598, 2.211], [6.174, 0.195, 1.776], [9.979, 1.625, 8.733], [4.697, 8.008, 2.242], [4.654, 2.035, 3.585], [1.592, 0.733, 8.16], [1.449, 5.089, 4.033], [1.239, 3.38, 3.872], [9.582, 2.918, 1.167], [7.645, 8.607, 10.437]], "Si": [[5.676, 3.928, 8.964], [5.254, 3.758, 0.473], [4.511, 5.838, 8.489], [3.158, 3.634, 2.348], [0.988, 5.089, 7.982], [2.126, 7.734, 2.243], [2.376, 5.752, 6.269], [3.129, 5.731, 10.411]]}}, "run_times": ["melt and quenches on learned NEPs in LAMMPS, and an anneal on PET-MAD-S 1.6, 6 runs (138 to 140 atoms): 6,560 to 7,832 s each on 4 vCPUs (AMD EPYC).", "r²SCAN+rVV10 relaxation in VASP, 6 runs (138 to 140 atoms): 470 to 3,199 s each on 16 vCPUs (AMD EPYC, Intel Xeon).", "r²SCAN response to a field in VASP, with no result, 3 runs: 83 to 111 s each on 16 vCPUs (AMD EPYC).", "r²SCAN+rVV10 elastic constants in VASP, 5 runs (138 to 140 atoms): 638 to 1,659 s each on 16 vCPUs (AMD EPYC, Intel Xeon).", "HSE06 levels in VASP, 4 runs (138 to 139 atoms): 86 to 1,903 s each on 16 vCPUs (AMD EPYC, Intel Xeon).", "r²SCAN optical spectrum in VASP, 4 runs (138 to 139 atoms): 338 to 611 s each on 16 vCPUs (AMD EPYC, Intel Xeon).", "r²SCAN response to a field in VASP (138 atoms): 2,496 s on 16 vCPUs (AMD EPYC).", "a step, with no result: 9,269 s on 16 vCPUs (AMD EPYC).", "r²SCAN+rVV10 force constants in VASP (138 atoms): 681 s on 16 vCPUs (AMD EPYC).", "r²SCAN+rVV10 elastic constants in VASP, with no result: 698 s on 16 vCPUs (AMD EPYC)."]}